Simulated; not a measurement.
{"formula": "MnCu4Au", "space_group": "F-43m", "property": "electric field gradients and quadrupole couplings", "method": {"name": "r²SCAN", "program": "dft", "known_error": "In our tests on 74 crystals, none a known magnet or with a U, 83 quadrupole couplings lay typically 10% from the measured ones, but small ones can be far off, and in four salts with nearly degenerate d orbitals Fe's Mössbauer splittings were mostly 1.6 to 3 times too large."}, "notes": ["The gradients are for atoms at rest. Vzz is the tensor's principal value of largest size. A coupling is the size of eQVzz/h, for the isotope's tabulated quadrupole moment Q (Stone, IAEA, INDC(NDS)-0833, 2021).", "Spin–orbit coupling is left out, which can move the gradients at and beside Au. In our tests it moved some heavy elements' by next to nothing, and Bi's in Bi₂Se₃ by over half.", "The remaining notes are on the crystal's structure and ground state.", "r²SCAN can give a metal moments that are too large, or that the real one lacks, and can choose the wrong order."], "caution": "Some of these results are doubtful; see the notes after them.", "structure": {"cell": {"a": 6.818}, "sites": [["Mn", "4a", 0, 0, 0], ["Cu", "16e", 0.6251, 0.6251, 0.6251], ["Au", "4c", 0.25, 0.25, 0.25]], "relaxed_in": "r²SCAN", "starting_structure": "a calculated one from the Alexandria database"}, "values": {"sites": {"Mn": {"Vzz_1e21_V_per_m2": null}, "Cu": {"Vzz_1e21_V_per_m2": -4.32, "asymmetry": 0.01, "Vzz_axis": "along ⟨111⟩", "isotope": "63Cu", "quadrupole_coupling_size_MHz": 23.0, "highest_NQR_line_MHz": 11.5}, "Au": {"Vzz_1e21_V_per_m2": null}}}, "ground_state": {"method": "r²SCAN", "program": "dft", "energy_above_hull_meV_per_atom": 58, "magnetic_order": "antiferromagnetic"}, "notes_on_the_results": {"notes": ["In 10²¹ V/m², Vzz comes out as +0.14 (asymmetry 0.56) at Mn. That isn't given as a value, since it changes much with the k-points.", "In 10²¹ V/m², Vzz comes out as +2.4 (asymmetry 0.00) at Au. That isn't given as a value, since this run lacks the harder PAW data that we use for that element.", "Among the atoms of Cu, Vzz lies along 8 different directions.", "By Löwdin's projections, Cu's d orbitals hold 9.80 electrons, and dxy + dx²−y² − (dxz + dyz)/2 − dz² is +0.02, with z along the axis of Vzz. These counts move charge from anions to cations, so they compare only between sites with like neighbours, and to about 0.03 electron. A positive imbalance makes Vzz more positive, but uneven p orbitals, which aren't counted, often outweigh it.", "The gradients are those of the magnetic state, whose order, uneven filling of the orbitals or slight distortion can give a site a gradient or an asymmetry that the structure's symmetry forbids. Where it makes a site's atoms differ, the largest is given. Vzz runs from −0.83 to +2.40 at Au. An NQR line leaves out the hyperfine field of that order, which would split it.", "The remaining notes are on the crystal's structure and ground state.", "In its magnetic order, a distortion strains the crystal by up to 0.2% and shifts atoms by up to 0.03 Å, which is averaged out in the structure that is given."]}, "run_times": {"this_property": ["r²SCAN single point with electric field gradients, 2 runs (24 atoms, spin-polarised): 79 s (588 k-points) and 1.7 min (300 k-points) on 16 vCPUs.", "r²SCAN single point (24 atoms, 432 k-points, spin-polarised): 77 s on 16 vCPUs (AMD EPYC).", "Together these used 68 vCPU-minutes."]}}